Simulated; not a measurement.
{"formula": "AcRuAsH", "space_group": "P4/nmm", "property": "Mössbauer parameters", "of": {"nucleus": "99Ru"}, "method": {"name": "r²SCAN", "program": "dft", "known_error": "In our tests its isomer shifts missed 11 measured ones by 0.06 mm/s on average, of a range of 1.9."}, "notes": ["The parameters are for atoms at rest. Velocities are for the γ ray of 89.4 keV. The coupling is eQVzz, for the excited level's tabulated quadrupole moment Q of +231 mb (Stone, IAEA, INDC(NDS)-0833, 2021).", "The isomer shift is against Ru metal, from the density at the nucleus by a straight line that is fitted to the measured shifts of 11 sites. Four of those are complex ions, which we calculated in salts of our own choice. We haven't compared this nucleus's calculated couplings with measured ones.", "The values leave out spin–orbit coupling."], "values": {"sites": {"Ru": {"isomer_shift_mm_per_s": -0.55, "quadrupole_coupling_mm_per_s": 0.04, "Vzz_1e21_V_per_m2": 0.51, "asymmetry": 0, "Vzz_axis": "along c"}}}, "structure": {"origin_choice": 2, "cell": {"a": 4.231, "c": 8.301}, "sites": [["Ac", "2c", 0.25, 0.25, 0.321], ["Ru", "2a", 0.75, 0.25, 0], ["As", "2c", 0.25, 0.25, 0.8486], ["H", "2b", 0.75, 0.25, 0.5]], "relaxed_in": "r²SCAN", "starting_structure": "a calculated one from the Alexandria database"}, "ground_state": {"method": "r²SCAN", "program": "dft", "energy_above_hull_meV_per_atom": 36, "magnetic_order": "none"}, "notes_on_the_results": {"notes": ["By Löwdin's projections, Ru's d orbitals hold 7.47 electrons, and dxy + dx²−y² − (dxz + dyz)/2 − dz² is −0.20, with z along the axis of Vzz. These counts move charge from anions to cations, so they compare only between sites with like neighbours, and to about 0.03 electron. A positive imbalance makes Vzz more positive, but uneven p orbitals, which aren't counted, often outweigh it."]}, "run_times": {"this_property": ["r²SCAN single point with electric field gradients (8 atoms, 2,700 k-points): 30 s on 16 vCPUs (Intel Xeon).", "r²SCAN single point with electric field gradients (8 atoms, 1,210 k-points): 55 s on 4 vCPUs (Intel Xeon).", "r²SCAN single point (8 atoms, 576 k-points): 45 s on 4 vCPUs (Intel Xeon).", "Together these used 15 vCPU-minutes."]}}